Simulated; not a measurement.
{"formula": "La2AuGa12", "space_group": "P4/nbm", "property": "Mössbauer parameters", "of": {"nucleus": "197Au"}, "method": {"name": "r²SCAN", "program": "dft", "known_error": "Those of linear gold(I) were 11 to 38% too small, and those of square-planar gold(III) up to 1.9 mm/s off, most of all where the measured one is near zero."}, "notes": ["Spin–orbit coupling is left out, which can move the gradients at and beside Au. In our tests it moved some heavy elements' by next to nothing, and Bi's in Bi₂Se₃ by over half.", "The line was fitted to shifts from −1.47 to +2.45 mm/s, so one outside that range may be further off."], "caution": "The crystal's structure or ground state is in some doubt; see the notes after the results.", "structure": {"origin_choice": 2, "cell": {"a": 6.266, "c": 15.418}, "sites": [["La", "4h", 0.75, 0.25, 0.2489], ["Au", "2c", 0.75, 0.25, 0], ["Ga", "4g", 0.25, 0.25, 0.178], ["Ga", "4g", 0.25, 0.25, 0.3369], ["Ga", "8m", 0.0001, 0.9999, 0.0901], ["Ga", "8m", 0.0206, 0.9794, 0.5785]], "relaxed_in": "r²SCAN", "starting_structure": "a calculated one from the Alexandria database"}, "values": {"sites": {"Au": {"isomer_shift_mm_per_s": null, "quadrupole_splitting_mm_per_s": 0.69, "Vzz_1e21_V_per_m2": 6.48, "asymmetry": 0, "Vzz_axis": "along c"}}}, "ground_state": {"method": "r²SCAN", "program": "dft", "energy_above_hull_meV_per_atom": 17, "magnetic_order": "none"}, "notes_on_the_results": {"notes": ["The parameters are for atoms at rest. Velocities are for the γ ray of 77.3 keV. The splitting has the sign of eQVzz, for the ground level's tabulated quadrupole moment Q of +547 mb (Stone, IAEA, INDC(NDS)-0833, 2021).", "At Au the isomer shift comes out as +3.41 mm/s.", "At Au, a coarser mesh of k-points changes the quadrupole splitting by 0.08 mm/s.", "By Löwdin's projections in the DFT code, Au's d orbitals hold 9.48 electrons, and dxy + dx²−y² − (dxz + dyz)/2 − dz² is −0.01, with z along the axis of Vzz. These counts move charge from anions to cations, so they compare only between sites with like neighbours, and to about 0.03 electron. A positive imbalance makes Vzz more positive, but uneven p orbitals, which aren't counted, often outweigh it.", "The isomer shift is against a source in Pt, from the density at the nucleus by a straight line that is fitted to the measured shifts of 12 sites. It misses those by nearly a fifth of their range, so the shift isn't given as a value.", "The remaining notes are on the crystal's structure and ground state.", "The crystal's relaxation moved far from the starting structure."]}, "run_times": {"this_property": ["r²SCAN single point with electric field gradients (30 atoms, 192 k-points): 2.9 min on 4 vCPUs (Intel Xeon).", "r²SCAN single point with electric field gradients on a coarser k-mesh as a check (30 atoms, 100 k-points): 64 s on 4 vCPUs (Intel Xeon).", "r²SCAN single point (30 atoms, 144 k-points): 58 s on 16 vCPUs (Intel Xeon).", "Together these used 31 vCPU-minutes."]}}